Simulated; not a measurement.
{"formula": "Ca2CoPdN", "space_group": "P4/mmm", "property": "orbital make-up of the electronic states", "method": {"name": "r²SCAN, with Löwdin's projections of the states", "program": "our DFT code", "known_error": "In our tests on 61 crystals, our DFT code and VASP agreed within 0.05 eV on a centre and 1 point on a share nine times in ten, but another choice of orbitals often changes a share by 10 to 60% of itself, and typically moves a centre by 0.1 eV, or by 0.3 for an early metal's d and 0.7 for a metal's p."}, "notes": ["Our DFT code projects the states on free atoms' orbitals, made orthogonal by Löwdin's method, and our own script averages over energy, so counts and shares are approximate.", "A shell's centre is the mean energy of the middle 80% of its filled states, over all its element's atoms, and its marks are the means around their 10% and 90% points. Its count includes its share of the bonds, so a formally empty shell has one too.", "What a shell has below the lowest energy that is counted, as in the 2s bands of N, O and F, is left out, so its count can be short.", "Energies are from the Fermi level, and states are counted down to −12 eV. A shell may have gaps between its marks, so its centre is a mean and needn't be a level. Weight in a distant band can pull a mark far out, and the centre too.", "Densities of states are of both spins, and are converged to about 5%, except beside narrow peaks and in dips. Those at the Fermi level are averaged over about 0.1 eV, so beside a steep edge they take in its tail.", "The rest of the states lies in shells that aren't named, such as most elements' outer s, or in no orbital, as between the atoms. Most metals' empty p shells aren't projected on, so their neighbours' counts and shares take in part of that weight.", "The empty d shell of Ca is projected on for the shares, and not for the counts.", "The d shell of Ca is wide enough to take in part of the neighbours' states, so its weight at the Fermi level can be too high.", "The remaining notes are on the crystal's structure and ground state.", "r²SCAN can give a metal moments that are too large, or that the real one lacks, and can choose the wrong order.", "r²SCAN puts the magnetic metals Cr, Fe and Co too low in energy beside many of their compounds, so this crystal's energy above the hull may be too high."], "caution": "The crystal's structure or ground state is in some doubt; see the notes after the results.", "values": {"filled_shells": {"Co 3d": {"electrons_per_atom": 7.7, "centre_eV": -2.43, "lower_mark_eV": -5.3, "upper_mark_eV": -0.9}, "Pd 4d": {"electrons_per_atom": 9.7, "centre_eV": -2.5, "lower_mark_eV": -3.0, "upper_mark_eV": -1.8}, "N 2p": {"electrons_per_atom": 4.5, "centre_eV": -4.38, "lower_mark_eV": -6.3, "upper_mark_eV": -1.9}}, "states_at_the_fermi_level_per_eV_per_atom": 0.083, "mean_states_per_eV_per_atom_in_ranges_from_the_fermi_level": {"−1.5 to 0 eV": 0.53, "−0.3 to 0 eV": 0.09, "0 to 0.3 eV": 0.24, "0 to 1.5 eV": 0.51}, "shares_at_the_fermi_level_percent": {"Ca 3d": 39, "Co 3d": 19, "Pd 4d": 7, "N 2p": 4, "the rest": 31}, "states_at_the_fermi_level_per_eV_per_atom_of_its_element": {"Ca 3d": 0.08, "Co 3d": 0.078, "Pd 4d": 0.03, "N 2p": 0.015}}, "structure": {"cell": {"a": 4.994, "c": 3.537}, "sites": [["Ca", "2e", 0, 0.5, 0.5], ["Co", "1a", 0, 0, 0], ["Pd", "1c", 0.5, 0.5, 0], ["N", "1b", 0, 0, 0.5]], "relaxed_in": "r²SCAN", "starting_structure": "a calculated one from the Alexandria database"}, "ground_state": {"method": "r²SCAN", "program": "our DFT code", "energy_above_hull_meV_per_atom": 42, "magnetic_order": "antiferromagnetic"}, "notes_on_the_results": {"notes": ["Within 1.5 eV of the Fermi level the density of states, per eV and atom and averaged over about 0.1 eV, is highest (1.36) at −1.05 eV. It stays above half of that from −1.18 to −0.88 eV. Within 1.5 eV of the Fermi level it is lowest (0.070) at −0.05 eV.", "The remaining notes are on the crystal's structure and ground state.", "The ground state's bands, in r²SCAN, touch or overlap only slightly, and that functional can close a real gap."]}, "run_times": {"this_property": ["Our DFT code, r²SCAN single point with density of states, 2 runs (10 atoms, 252 k-points, 1,872-point k-mesh for the density of states, spin-polarised): 50 to 53 s each on 16 vCPUs (AMD EPYC).", "Of these, the runs added for the analysis of the shells (methods run: r²SCAN) used 14 vCPU-minutes.", "Of these, the runs added for the analysis of the Fermi level (methods run: r²SCAN) used 13 vCPU-minutes.", "A calculation may also rest on runs that weren't added for it."]}}